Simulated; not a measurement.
{"formula": "TiF3", "space_group": "C2/c", "property": "Bader charges", "method": {"name": "r²SCAN+U (U = 1.4 eV on Ti), with Bader's analysis of the density", "program": "our DFT code", "known_error": "In our tests on over 100 crystals, our DFT code's and VASP's mean charges of an element differed by 0.01 e in the median, and by about 0.3 e at most, in perchlorates, where our DFT code's match a calculation with all the electrons."}, "notes": ["A Bader charge is not an oxidation state: in a salt it's usually smaller, and in an alloy it also counts how the atoms share the space.", "Our own script averages the atoms' charges, and gives any maximum of the density on a bond between two like atoms of a non-metal or metalloid to those atoms.", "The remaining notes are on the crystal's structure and ground state.", "In our tests on five chlorides and bromides, the gap in r²SCAN with a U was up to 1.5 eV too narrow. We have tested no fluoride, whose gap may be several eV too narrow.", "r²SCAN+U can choose the wrong magnetic order, or give one to a crystal that really has none.", "A U can give moments to a compound with one d electron that really has none, as it does the metal SrVO₃, and VO₂, whose ions really pair.", "With a U, an order of the d orbitals can distort a crystal far more than it really does."], "structure": {"cell": {"a": 8.956, "b": 5.312, "c": 5.487, "beta": 122.1}, "sites": [["Ti", "4c", 0.25, 0.25, 0], ["F", "4e", 0, 0.6458, 0.25], ["F", "8f", 0.2007, 0.051, 0.2444]], "relaxed_in": "r²SCAN+U (U = 1.4 eV on Ti)", "starting_structure": "a measured one from the Crystallography Open Database"}, "values": {"mean_charges_e": {"Ti": 2.25, "F": -0.75}, "mean_basin_volumes_Å3": {"Ti": 8.0, "F": 15.4}}, "ground_state": {"method": "r²SCAN+U", "program": "our DFT code", "energy_above_hull_meV_per_atom": 0, "magnetic_order": "ferromagnetic"}, "notes_on_the_results": {"notes": ["The basins leave out 2% of the cell, where the density is under 0.001 electrons per bohr³.", "The remaining notes are on the crystal's structure and ground state.", "The crystal's relaxation began in space group R-3c with 8 atoms in the primitive cell, and didn't keep that symmetry."]}, "run_times": {"this_property": ["Our DFT code, r²SCAN+U single point with Bader charges (8 atoms, 392 k-points, spin-polarised): 21 s on 16 vCPUs (Intel Xeon)."]}}